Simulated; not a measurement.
{"formula": "ZrTi2NiPd3As4", "space_group": "Pm", "property": "Bader charges", "method": {"name": "r²SCAN, with Bader's analysis of the density", "program": "our DFT code", "known_error": "In our tests on over 100 crystals, our DFT code's and VASP's mean charges of an element differed by 0.01 e in the median, and by about 0.3 e at most, in perchlorates, where our DFT code's match a calculation with all the electrons."}, "notes": ["Sites are numbered by element in the order of the structure's list, and are given only where an element's atoms differ by 0.05 e or more.", "A Bader charge is not an oxidation state: in a salt it's usually smaller, and in an alloy it also counts how the atoms share the space.", "Our own script averages the atoms' charges, and gives any maximum of the density on a bond between two like atoms of a non-metal or metalloid to those atoms.", "Electrons between the atoms, as in an electride, count as an atom's unless the density has a maximum there."], "values": {"mean_charges_e": {"Zr": 1.69, "Ti": 1.46, "Ni": -0.09, "Pd": -0.49, "As": -0.76}, "charges_of_unlike_sites_e": {"Pd1": -0.52, "Pd2": -0.52, "Pd3": -0.41, "As1": -0.73, "As2": -1.02, "As3": -0.7, "As4": -0.61}, "mean_basin_volumes_Å3": {"Zr": 13.6, "Ti": 10.6, "Ni": 13.4, "Pd": 17.6, "As": 20.3}}, "structure": {"cell": {"a": 6.351, "b": 3.83, "c": 7.499, "beta": 90.47}, "sites": [["Zr", "1a", 0, 0, 0], ["Ti", "1b", 0.078, 0.5, 0.3711], ["Ti", "1b", 0.5732, 0.5, 0.5085], ["Ni", "1b", 0.686, 0.5, 0.1339], ["Pd", "1a", 0.3997, 0, 0.2464], ["Pd", "1a", 0.8877, 0, 0.6258], ["Pd", "1b", 0.1706, 0.5, 0.7453], ["As", "1a", 0.3052, 0, 0.5651], ["As", "1a", 0.7904, 0, 0.3088], ["As", "1b", 0.3009, 0.5, 0.0614], ["As", "1b", 0.743, 0.5, 0.8203]], "relaxed_in": "r²SCAN", "starting_structure": "a calculated one from the Open Quantum Materials Database"}, "ground_state": {"method": "r²SCAN", "program": "our DFT code", "energy_above_hull_meV_per_atom": 31, "magnetic_order": "none"}, "run_times": {"this_property": ["Our DFT code, r²SCAN single point with Bader charges (11 atoms, 480 k-points): 33 s on 16 vCPUs (AMD EPYC)."]}}